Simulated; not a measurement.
{"material": "amorphous Ge₀.₆Si₀.₄O₂ on InGaP₂", "family": "amorphous insulators on silicon, germanium and other cubic channels", "design": {"channel": "InGaP2", "host": "Ge", "guest": "Si", "share": 0.4, "nitrogen": 0}, "what": "band alignment of amorphous Ge₀.₆Si₀.₄O₂ and InGaP₂(001), as the mean of 10 stacks", "method": "A stack is periodic, with two abrupt interfaces on InGaP₂(001), and has no native oxide, interlayer, hydrogen or fixed charge. Both of the channel's faces end in Ga and In. The insulator has just enough extra anions to take the electrons of the faces' cut bonds. The channel is an unstrained, ordered cell of eight atoms, and not a random alloy. The insulator was melted and quenched between the faces by the learned potential PET-MAD, with every mass set to 25 u, under restraints that keep the channel whole, its back bonds free of anions, the anions apart and the film unpolarised. Then r²SCAN relaxed it for up to about eight steps at one k-point, with the channel's inner planes held, and lined up the two sides by the potentials at their atoms. The insulator's edges are medians over 6 cells of the glass alone, which PET-MAD quenched and r²SCAN relaxed. They are from PBE0 with 1/ε∞ of exact exchange, in one snapshot of PET-MAD's zero-point and 300 K vibrations. The channel's edges are HSE06's at r²SCAN's lattice, with the valence edge raised as spin–orbit coupling raises r²SCAN's. The code is our DFT code, but for the channel's lattice and spin–orbit shift and the glass's ε∞, which are VASP's. The optical permittivity is from r²SCAN in VASP.", "check_against_measurements": {"summary": "This method failed its check, against internal photoemission from one group on 12 channels and photoemission from seven groups on silicon. Between channels, a change in the insulator's conduction edge over the channel's valence edge was 0.68 eV off (root mean square), where 0.5 was allowed and predicting no change gives 0.70. A change of insulator was 0.69 eV off for electrons, against 0.64, and 0.87 for holes, against 0.92. Without silica, both were about twice as far off as predicting no change. Against internal photoemission, the conduction edges of insulators other than silica lay 0.5 eV too low on silicon, on average, and 0.5 eV too high on germanium. Barriers for holes were 0.7 eV too high on average, and Al₂O₃'s and HfO₂'s on silicon 0.9 to 2.3 eV too high. Nine of the alloy channels weren't compared, SiGe among them. The channel's gap, which the barrier for electrons subtracts, is unchecked, as are the density, the permittivity and the bonds.", "properties": {}}, "caveats": ["The potential feels no long-range field, and it sets where the ions near the interface end up, and so the interface's dipole. Melting eight pairs again in r²SCAN moved their mean barriers by up to 0.7 eV, and the standard errors leave that out.", "A stack has a gap if r²SCAN gives it over 0.3 eV at its one k-point. The others are averaged in, and the mean is unsound if they are the majority.", "By our own rule, a cell is partly crystallised if its cations' strongest Bragg peak is over half a perfect crystal's. Glassy ones have 0.15 to 0.4 of it, and some lie between.", "The hybrid's gaps of these glasses can miss those of real films by about 2 eV either way. Silica's is 9.9 eV against a measured 8.9 (Afanas'ev and Stesmans, 2000)."], "percent_of_stacks_with_a_gap": 50.0, "channel_gap_ev": 1.741, "values": {"electron_barrier_ev": 2.115, "hole_barrier_ev": 3.945, "insulator_gap_ev": 7.802, "density_g_cm3": 3.045, "optical_permittivity": 2.345}, "standard_errors_of_sampling": {"electron_barrier_ev": 0.229, "hole_barrier_ev": 0.231, "insulator_gap_ev": 0.176, "density_g_cm3": 0.054, "optical_permittivity": 0.031}, "standard_deviation_between_stacks_ev": 0.663, "with_the_glass_edges_from": {"r2scan": {"electron_barrier_ev": 0.902, "hole_barrier_ev": 1.569}, "hse06": {"electron_barrier_ev": 1.259, "hole_barrier_ev": 2.429}, "dielectric_dependent_pbe0_at_rest": {"electron_barrier_ev": 2.268, "hole_barrier_ev": 4.095}}, "partly_crystallised_but_counted_with_the_rest": {"stacks": "0 of 10", "cells_of_the_glass": "0 of 6"}, "definitions": "The barrier for holes is the channel's valence edge less the insulator's, and that for electrons is the insulator's conduction edge less the channel's. By our own rule, the glass's valence edge passes over one filled level for every 20 anions, which in oxides usually puts it 0.2 to 0.7 eV under the highest, and with nitrogen can put it further. Its conduction edge passes over up to as many empty levels that are spread over fewer than ten atoms.", "run_times": ["r²SCAN and HSE06 on the channel's crystal in our DFT code (8 atoms): 85 s on 16 vCPUs (Intel Xeon).", "melt, quench and vibrations of the glass with PET-MAD, 6 runs (114 atoms): 2,387 to 2,602 s each on 4 vCPUs (AMD EPYC).", "r²SCAN relaxation of the glass in our DFT code, 6 runs (114 atoms): 89 to 183 s each on 16 vCPUs (AMD EPYC).", "levels of the glass in our DFT code, once with HSE06 and twice with dielectric-dependent PBE0, 6 runs (114 atoms): 333 to 648 s each on 16 vCPUs (AMD EPYC, Intel Xeon).", "melt and quench of the insulator on the channel with PET-MAD, 10 runs (250 atoms): 552 to 1,402 s each on 16 vCPUs (AMD EPYC, Intel Xeon).", "r²SCAN relaxation of the stack in our DFT code, 10 runs (250 atoms): 183 to 665 s each on 16 vCPUs (AMD EPYC, Intel Xeon)."]}